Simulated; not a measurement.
{"formula": "YMn5Si3", "space_group": "Cmcm", "property": "a calculation that gave no result", "of": {"calculation": "magnetocrystalline anisotropy", "settings": {"functional": "r2SCAN", "self-consistent": false}}, "method": {"name": "magnetocrystalline anisotropy, for the crystal as relaxed in r²SCAN", "program": "dft"}, "notes": ["The remaining notes are on the crystal's structure and ground state.", "A non-collinear magnetic order, of which none was calculated, may be lower.", "r²SCAN can give a metal moments that are too large, or that the real one lacks, and can choose the wrong order.", "r²SCAN's large moments on Mn made several metals' volumes over 5% too large in our tests."], "caution": "The crystal's structure or ground state is in some doubt; see the notes after the results.", "structure": {"cell": {"a": 3.811, "b": 12.433, "c": 11.592}, "sites": [["Y", "4c", 0, 0.1619, 0.25], ["Mn", "4a", 0, 0, 0], ["Mn", "8f", 0, 0.1947, 0.5546], ["Mn", "8f", 0, 0.4398, 0.1428], ["Si", "4c", 0, 0.8776, 0.25], ["Si", "8f", 0, 0.3866, 0.5588]], "relaxed_in": "r²SCAN", "starting_structure": "a calculated one from the Alexandria database"}, "ground_state": {"method": "r²SCAN", "program": "dft", "energy_above_hull_meV_per_atom": 107, "magnetic_order": "antiferromagnetic"}, "notes_on_the_results": {"notes": ["The anisotropy is not settled, since the spins' response to spin–orbit coupling comes out unstable. An unstable response may be the method's fault, or the calculated collinear order may be no minimum.", "The remaining notes are on the crystal's structure and ground state.", "In its magnetic order, a distortion shifts atoms by up to 0.10 Å, which is averaged out in the structure that is given."]}, "run_times": {"this_calculation": ["r²SCAN single point with force-theorem magnetic anisotropy, stopped by an error, 3 runs (18 atoms, 192 k-points, spin-polarised): 4.9 to 12 min each on 16 vCPUs (Intel Xeon), summing to 23 min."]}}